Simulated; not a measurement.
{"formula": "BaAuSbSe3", "space_group": "P2_1/m", "property": "Mössbauer parameters", "of": {"nucleus": "197Au"}, "method": {"name": "r²SCAN+rVV10", "program": "dft", "known_error": "Those of linear gold(I) were 11 to 38% too small, and those of square-planar gold(III) up to 1.9 mm/s off, most of all where the measured one is near zero."}, "notes": ["Spin–orbit coupling is left out, which can move the gradients at and beside Au and Sb. In our tests it moved some heavy elements' by next to nothing, and Bi's in Bi₂Se₃ by over half.", "The line was fitted to shifts from −1.47 to +2.45 mm/s, so one outside that range may be further off.", "The remaining notes are on the crystal's structure and ground state.", "Without spin–orbit coupling, a narrow gap in r²SCAN+rVV10 of a compound of Sb, Te, Hg or Tl can be too wide as well as too narrow.", "With spin–orbit coupling a gap in r²SCAN+rVV10 is usually too narrow, so it needn't be nearer the real one than the gap without."], "caution": "The crystal's structure or ground state is in some doubt; see the notes after the results.", "structure": {"cell": {"a": 8.507, "b": 4.247, "c": 9.461, "beta": 104.84}, "sites": [["Ba", "2e", 0.1979, 0.25, 0.2574], ["Au", "2e", 0.0894, 0.25, 0.5828], ["Sb", "2e", 0.675, 0.25, 0.1473], ["Se", "2e", 0.1037, 0.25, 0.8773], ["Se", "2e", 0.5562, 0.25, 0.8463], ["Se", "2e", 0.7366, 0.25, 0.4699]], "relaxed_in": "r²SCAN+rVV10", "starting_structure": "a calculated one from the Alexandria database"}, "values": {"sites": {"Au": {"isomer_shift_mm_per_s": null, "quadrupole_splitting_mm_per_s": -0.97, "Vzz_1e21_V_per_m2": -8.58, "asymmetry": 0.62, "Vzz_axis": "along b"}}}, "ground_state": {"method": "r²SCAN+rVV10", "program": "dft", "energy_above_hull_meV_per_atom": 116, "magnetic_order": "none"}, "notes_on_the_results": {"notes": ["The parameters are for atoms at rest. Velocities are for the γ ray of 77.3 keV. The splitting has the sign of eQVzz, for the ground level's tabulated quadrupole moment Q of +547 mb (Stone, IAEA, INDC(NDS)-0833, 2021).", "At Au the isomer shift comes out as −1.91 mm/s.", "By Löwdin's projections in the DFT code, Au's d orbitals hold 9.78 electrons, and dxy + dx²−y² − (dxz + dyz)/2 − dz² is 0.00, with z along the axis of Vzz. These counts move charge from anions to cations, so they compare only between sites with like neighbours, and to about 0.03 electron. A positive imbalance makes Vzz more positive, but uneven p orbitals, which aren't counted, often outweigh it.", "The isomer shift is against a source in Pt, from the density at the nucleus by a straight line that is fitted to the measured shifts of 12 sites. It misses those by nearly a fifth of their range, so the shift isn't given as a value.", "The remaining notes are on the crystal's structure and ground state.", "Started from a learned potential's guess instead, DFT relaxes the crystal into another form, with space group P2_1/m and 27.21 Å³ per atom, which is 40 meV per atom lower, and which the energy above the hull doesn't count."]}, "run_times": {"this_property": ["r²SCAN+rVV10 single point with electric field gradients (12 atoms, 120 k-points): 61 s on 4 vCPUs (Intel Xeon).", "r²SCAN+rVV10 single point (12 atoms, 120 k-points): 18 s on 16 vCPUs (AMD EPYC).", "Together these used 8.9 vCPU-minutes."]}}